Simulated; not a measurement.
{"subject": "A step of wet etching: the Si–N bond of SiF₃–N(CH₃)₂, attacked in water by F⁻, with 3 further water molecules", "context": "The cluster is a free molecule that stands for one site of SiCN, with no lattice to hold it. The etchant is met in ammonium fluoride and buffered HF. Clusters and etchants are crossed systematically, so this needn't be a workable etch, and one step's rate isn't a film's etch rate.", "cluster_smiles": "C[N:2](C)[Si:1](F)(F)F", "etchant_smiles": "[F-:3]", "numbered_atoms": "1 is the centre, 2 leaves it, and 3 or an atom like it attacks. Protons on N, O, S and halogens are free to move, so the names are of the starting forms.", "total_charge": -1, "method": {"search": "A learned potential (OrbMol-v2), with a correction for the solvent that we fitted to DFT, searched at random for the complexes, intermediates and saddles, with protons passing directly or by way of the other molecules. It kept only paths on which the named etchant breaks the named bond, though a water may bind the centre too, and which leave the cluster's other bonds whole. So an attack by another of the molecules, on another bond or on a capping group may be faster. Most of that search ran on a quicker network that we taught to copy the potential, which then refined the lowest. All structures are closed shells, so no path by way of radicals, or of the solid's own electrons and holes, was searched.", "structures_and_vibrations": "B3LYP-D4 in PySCF, in a C-PCM continuum of water with SMD's radii (but at least 2 Å for metals), then converged the lowest candidates, followed each saddle downhill to both its ends by relaxations in short steps, and gave the vibrations, by differences of its forces. Its basis is def2-SVP on H to F, and def2-TZVP on heavier atoms without the main groups' f functions, with diffuse functions on N, chalcogens and halogens. Every structure, vibration and energy here is from DFT or beyond. ", "energies": "Final energies are single points by PySCF, in the def2-TZVPD basis with density fitting, in SMD's continuum of water at 25 °C, with SMD18's radii for Br and I and at least 2 Å for each metal. Elements past Kr have def2's scalar-relativistic core potentials, and there is no other relativity, no spin–orbit coupling and no counterpoise correction. The second continuum is C-PCM, with 1.2 times the van der Waals radii (1.32 Å for H, and at least 2.4 Å for metals) and no surface tensions. The values in a vacuum are on the same structures. There most ions with two or more negative charges don't bind their last electrons, which only the basis holds in. CCSD(T) is a composite estimate of its basis limit in a vacuum, with ωB97M-V's solvation energy added: Hartree–Fock in quadruple zeta, MP2's correlation extrapolated from triple and quadruple zeta (both by PySCF), and Psi4's DLPNO-CCSD(T) less its local MP2 in triple zeta, with its normal cut-offs, but for a tight one on pairs and looser ones on triples. The bases are jun-cc-pV(n+d)Z for H, B to F and Al to Cl, cc-pwCVnZ for the d block, and aug-cc-pwCVnZ less its highest diffuse shell for the heavier p block, with core potentials from Cu on. The d block's outer cores and the heavier p block's d shells are correlated, and other cores are frozen. On 14 small reactions of ours, the local approximation was 0.014 eV (0.6% of their mean size) from canonical CCSD(T) on average, and at most 0.04 eV (3%), and bound every complex a little too weakly.", "charges_and_bond_orders": "Charges, Wiberg's bond orders (both in intrinsic atomic orbitals) and frontier levels are ωB97M-V's in SMD. Atoms are numbered by their lines in that point's own structure, and angles are in degrees.", "free_energies": "A free energy adds to each method's energy the zero-point and thermal terms of a rigid rotor and harmonic oscillator, with Grimme's free-rotor entropy for soft modes, at 1 mol/L. Each state is the lowest arrangement that was found for it, with no symmetry number or entropy of conformers, so values are for one bond. Changes of conformer and of hydrogen bonds, the moves of protons away from an intermediate's centre or within the reactants' and products' complexes, and a metal's uptake of water are all taken to be fast.", "barriers_and_rates": "The barrier is the largest rise in free energy along the path, from the separate reactants, their complex, or any intermediate that is reached before that rise's top. B3LYP-D4, with estimated thermal terms, judges which minima off the path are so reached. But where such a minimum seemed deep enough to raise the barrier, and its way in lay within about 30 kJ/mol of that top, ωB97M-V at 25 °C settles it for all methods. Every method's barrier is along the path that is lowest by ωB97M-V, which needn't be its own lowest. Rates are Eyring's, with no tunnelling or recrossing. The continuum is that of pure water at 25 °C at every temperature, which is a rough stand-in for a hot or concentrated bath, and its own entropy is counted in the energy. Bringing molecules together costs a gas's entropy here, so a barrier from the separate reactants probably grows too fast with temperature, by roughly 15 kJ/mol in 100 K, and these rates give no reliable activation energy."}, "known_errors": "These calculations missed their check against measurements, in every method. On 31 measured rates of molecules in water, ωB97M-V's barriers are 13 kJ/mol (17%) off on average, which is over a hundredfold in rate. It orders 49 of 53 clearly different pairs of molecules' rates rightly, but its differences are about as far off as the measured ones are large. Against 19 etch rates of Si, Ge and their compounds, each taken as one site's barrier, it's 27 kJ/mol (30%) off, and orders only 16 of 21 clear pairs rightly, so it doesn't predict selectivities. Its 22 activation energies are 30 kJ/mol (51%) too low on average. No molecule tested an oxidation, fluoride's attack on Si, or any bond of Si or Ge but Si–O, and nothing tested HfO₂, ZrO₂, a low-k film or any III–V compound but AlN. For Si–N bonds, ωB97M-V's barriers are 38 kJ/mol (40%) too low on average against six etch rates of silicon nitride, and they wrongly make it faster than silica in dilute HF. In our own tests, three new searches in place of the one, with an earlier and less thorough way of following them up, moved 102 barriers by 4 kJ/mol (6%) on average, 13 of them by over 10, and by at most 26. Converging and vibrating the structures again in a triple-zeta basis on every atom moved 21 smaller cases' barriers by 1.2 kJ/mol (1.4%) on average, and by at most 4. The forces leave out the grid's response. Adding it, on a finer grid, moved 34 structures' free energies by 0.3 kJ/mol on average (0.4% of a typical barrier), and by at most 3.", "separate_reactants": {"about": "The zero of every level is the cluster alone at 1 mol/L, and the etchant together with its waters at 1 mol/L, each in the continuum.", "cluster": {"centre": "Si4", "centre's_charge": 2.07, "centre's_neighbours": [{"atoms": "Si4–N2", "group": "N(C)(C), which leaves", "length_ang": 1.66, "bond_order": 0.86, "charge": -0.74, "hydrogen_bonds_accepted": 0}, {"atoms": "Si4–F5", "group": "F", "length_ang": 1.602, "bond_order": 0.64, "charge": -0.58, "hydrogen_bonds_accepted": 0, "angle_from_the_leaving_atom": 117}, {"atoms": "Si4–F6", "group": "F", "length_ang": 1.594, "bond_order": 0.65, "charge": -0.57, "hydrogen_bonds_accepted": 0, "angle_from_the_leaving_atom": 112}, {"atoms": "Si4–F7", "group": "F", "length_ang": 1.594, "bond_order": 0.65, "charge": -0.57, "hydrogen_bonds_accepted": 0, "angle_from_the_leaving_atom": 112}], "highest_filled_eV": -9.391, "lowest_empty_eV": 0.84}, "etchant_with_its_waters": {"molecules": "F⁻ + 3 H₂O", "highest_filled_eV": -11.043, "imaginary_modes_counted_as_real_per_cm": ["44i"]}}, "mechanism": "associative: the centre takes a new group, and the bond breaks afterwards", "lowest_path_found": [{"point": "the reactants' complex", "molecules": "SiC₂H₆NF₃ + F⁻ + 3 H₂O", "free_energy_at_25_C_kJ_per_mol": {"ωB97M-V": 39.7, "PBE0-D3(BJ)": 40.0, "r²SCAN-D4": 35.6, "LC-ωPBE-D3(BJ)": 42.6, "CCSD(T)": 42.0, "ωB97M-V in C-PCM": 46.4}, "energy_without_thermal_terms_by_ωB97M-V_kJ_per_mol": -22.7, "centre": "Si4", "centre's_charge": 2.06, "centre's_neighbours": [{"atoms": "Si4–N2", "group": "N(C)(C), which leaves", "length_ang": 1.671, "bond_order": 0.83, "charge": -0.73, "hydrogen_bonds_accepted": 1}, {"atoms": "Si4–F5", "group": "F", "length_ang": 1.591, "bond_order": 0.66, "charge": -0.56, "hydrogen_bonds_accepted": 0, "angle_from_the_leaving_atom": 111}, {"atoms": "Si4–F6", "group": "F", "length_ang": 1.591, "bond_order": 0.66, "charge": -0.57, "hydrogen_bonds_accepted": 0, "angle_from_the_leaving_atom": 111}, {"atoms": "Si4–F7", "group": "F", "length_ang": 1.598, "bond_order": 0.65, "charge": -0.57, "hydrogen_bonds_accepted": 0, "angle_from_the_leaving_atom": 117}]}, {"point": "saddle 1", "what": "Between the two ends of its descents, Si4–F8 forms.", "unstable_mode_per_cm": "42i", "that_mode_mostly_changes": ["Si4–F8"], "free_energy_at_25_C_kJ_per_mol": {"ωB97M-V": 35.7, "PBE0-D3(BJ)": 42.1, "r²SCAN-D4": 32.8, "LC-ωPBE-D3(BJ)": 42.0, "CCSD(T)": 40.5, "ωB97M-V in C-PCM": 42.5}, "energy_without_thermal_terms_by_ωB97M-V_kJ_per_mol": -24.4, "note": "By ωB97M-V, with the thermal terms, it lies under a neighbouring minimum, and so is no barrier from that side.", "centre": "Si4", "centre's_charge": 2.03, "centre's_neighbours": [{"atoms": "Si4–N2", "group": "N(C)(C), which leaves", "length_ang": 1.665, "bond_order": 0.84, "charge": -0.73, "hydrogen_bonds_accepted": 0}, {"atoms": "Si4–F5", "group": "F", "length_ang": 1.592, "bond_order": 0.66, "charge": -0.57, "hydrogen_bonds_accepted": 0, "angle_from_the_leaving_atom": 114}, {"atoms": "Si4–F6", "group": "F", "length_ang": 1.6, "bond_order": 0.64, "charge": -0.57, "hydrogen_bonds_accepted": 0, "angle_from_the_leaving_atom": 120}, {"atoms": "Si4–F7", "group": "F", "length_ang": 1.615, "bond_order": 0.62, "charge": -0.59, "hydrogen_bonds_accepted": 0, "angle_from_the_leaving_atom": 108}, {"atoms": "Si4–F8", "group": "F", "length_ang": 2.727, "bond_order": 0.08, "charge": -0.66, "hydrogen_bonds_accepted": 3, "angle_from_the_leaving_atom": 84}]}, {"point": "intermediate 1", "what": "an adduct", "molecules": "SiC₂H₆NF₄⁻ + 3 H₂O", "free_energy_at_25_C_kJ_per_mol": {"ωB97M-V": -12.2, "PBE0-D3(BJ)": -5.7, "r²SCAN-D4": -14.4, "LC-ωPBE-D3(BJ)": -4.5, "CCSD(T)": -9.5, "ωB97M-V in C-PCM": -16.1}, "energy_without_thermal_terms_by_ωB97M-V_kJ_per_mol": -85.5, "centre": "Si4", "centre's_charge": 1.98, "centre's_neighbours": [{"atoms": "Si4–N2", "group": "N(C)(C), which leaves", "length_ang": 1.744, "bond_order": 0.72, "charge": -0.7, "hydrogen_bonds_accepted": 1}, {"atoms": "Si4–F5", "group": "F", "length_ang": 1.691, "bond_order": 0.52, "charge": -0.64, "hydrogen_bonds_accepted": 0, "angle_from_the_leaving_atom": 94}, {"atoms": "Si4–F6", "group": "F", "length_ang": 1.651, "bond_order": 0.58, "charge": -0.61, "hydrogen_bonds_accepted": 0, "angle_from_the_leaving_atom": 120}, {"atoms": "Si4–F7", "group": "F", "length_ang": 1.648, "bond_order": 0.59, "charge": -0.61, "hydrogen_bonds_accepted": 0, "angle_from_the_leaving_atom": 123}, {"atoms": "Si4–F8", "group": "F", "length_ang": 1.713, "bond_order": 0.49, "charge": -0.62, "hydrogen_bonds_accepted": 1, "angle_from_the_leaving_atom": 94}]}, {"point": "saddle 2", "what": "Between the two ends of its descents, Si4–O11 forms.", "unstable_mode_per_cm": "84i", "that_mode_mostly_changes": ["Si4–O11"], "free_energy_at_25_C_kJ_per_mol": {"ωB97M-V": 7.3, "PBE0-D3(BJ)": 20.5, "r²SCAN-D4": 6.9, "LC-ωPBE-D3(BJ)": 18.1, "CCSD(T)": 12.7, "ωB97M-V in C-PCM": 7.0}, "energy_without_thermal_terms_by_ωB97M-V_kJ_per_mol": -61.5, "note": "By ωB97M-V, with the thermal terms, it lies under a neighbouring minimum, and so is no barrier from that side.", "centre": "Si4", "centre's_charge": 1.97, "centre's_neighbours": [{"atoms": "Si4–N2", "group": "N(C)(C), which leaves", "length_ang": 1.746, "bond_order": 0.68, "charge": -0.7, "hydrogen_bonds_accepted": 1}, {"atoms": "Si4–F5", "group": "F", "length_ang": 1.681, "bond_order": 0.55, "charge": -0.63, "hydrogen_bonds_accepted": 0, "angle_from_the_leaving_atom": 102}, {"atoms": "Si4–F6", "group": "F", "length_ang": 1.702, "bond_order": 0.51, "charge": -0.6, "hydrogen_bonds_accepted": 1, "angle_from_the_leaving_atom": 99}, {"atoms": "Si4–F7", "group": "F", "length_ang": 1.67, "bond_order": 0.56, "charge": -0.62, "hydrogen_bonds_accepted": 0, "angle_from_the_leaving_atom": 107}, {"atoms": "Si4–F8", "group": "F", "length_ang": 1.67, "bond_order": 0.56, "charge": -0.62, "hydrogen_bonds_accepted": 0, "angle_from_the_leaving_atom": 105}, {"atoms": "Si4–O11", "group": "OH₂", "length_ang": 2.902, "bond_order": 0.07, "charge": -0.78, "hydrogen_bonds_accepted": 0, "angle_from_the_leaving_atom": 176}], "other_imaginary_modes_counted_as_real_per_cm": ["58i"]}, {"point": "intermediate 2", "what": "an adduct", "molecules": "SiC₂H₈NOF₄⁻ + 2 H₂O", "free_energy_at_25_C_kJ_per_mol": {"ωB97M-V": 12.2, "PBE0-D3(BJ)": 23.0, "r²SCAN-D4": 4.5, "LC-ωPBE-D3(BJ)": 21.1, "CCSD(T)": 22.4, "ωB97M-V in C-PCM": 7.6}, "energy_without_thermal_terms_by_ωB97M-V_kJ_per_mol": -72.6, "centre": "Si4", "centre's_charge": 1.93, "centre's_neighbours": [{"atoms": "Si4–N2", "group": "N(C)(C), which leaves", "length_ang": 1.839, "bond_order": 0.58, "charge": -0.66, "hydrogen_bonds_accepted": 1}, {"atoms": "Si4–F5", "group": "F", "length_ang": 1.69, "bond_order": 0.52, "charge": -0.64, "hydrogen_bonds_accepted": 0, "angle_from_the_leaving_atom": 97}, {"atoms": "Si4–F6", "group": "F", "length_ang": 1.72, "bond_order": 0.51, "charge": -0.66, "hydrogen_bonds_accepted": 0, "angle_from_the_leaving_atom": 172}, {"atoms": "Si4–F7", "group": "F", "length_ang": 1.701, "bond_order": 0.5, "charge": -0.65, "hydrogen_bonds_accepted": 0, "angle_from_the_leaving_atom": 94}, {"atoms": "Si4–F8", "group": "F", "length_ang": 1.702, "bond_order": 0.5, "charge": -0.65, "hydrogen_bonds_accepted": 0, "angle_from_the_leaving_atom": 90}, {"atoms": "Si4–O11", "group": "OH₂", "length_ang": 1.961, "bond_order": 0.35, "charge": -0.7, "hydrogen_bonds_accepted": 0, "angle_from_the_leaving_atom": 88}]}, {"point": "saddle 3", "what": "Between the two ends of its descents, H19 moves from O9 to O10, H22 moves from O10 to N2 and H23 moves from O11 to O9.", "unstable_mode_per_cm": "899i", "that_mode_mostly_changes": ["N2–H22", "O10–H22"], "free_energy_at_25_C_kJ_per_mol": {"ωB97M-V": 10.5, "PBE0-D3(BJ)": 17.2, "r²SCAN-D4": -4.8, "LC-ωPBE-D3(BJ)": 16.3, "CCSD(T)": 20.7, "ωB97M-V in C-PCM": 6.7}, "energy_without_thermal_terms_by_ωB97M-V_kJ_per_mol": -67.5, "note": "By ωB97M-V, with the thermal terms, it lies under a neighbouring minimum, and so is no barrier from that side.", "centre": "Si4", "centre's_charge": 1.94, "centre's_neighbours": [{"atoms": "Si4–N2", "group": "N(C)(C), which leaves", "length_ang": 1.875, "bond_order": 0.54, "charge": -0.61, "hydrogen_bonds_accepted": 1}, {"atoms": "Si4–F5", "group": "F", "length_ang": 1.685, "bond_order": 0.53, "charge": -0.64, "hydrogen_bonds_accepted": 0, "angle_from_the_leaving_atom": 96}, {"atoms": "Si4–F6", "group": "F", "length_ang": 1.712, "bond_order": 0.51, "charge": -0.65, "hydrogen_bonds_accepted": 0, "angle_from_the_leaving_atom": 172}, {"atoms": "Si4–F7", "group": "F", "length_ang": 1.695, "bond_order": 0.51, "charge": -0.65, "hydrogen_bonds_accepted": 0, "angle_from_the_leaving_atom": 93}, {"atoms": "Si4–F8", "group": "F", "length_ang": 1.696, "bond_order": 0.5, "charge": -0.65, "hydrogen_bonds_accepted": 0, "angle_from_the_leaving_atom": 89}, {"atoms": "Si4–O11", "group": "OH₂", "length_ang": 1.934, "bond_order": 0.37, "charge": -0.7, "hydrogen_bonds_accepted": 0, "angle_from_the_leaving_atom": 87}], "other_changing_bonds": [{"atoms": "N2–H22", "length_ang": 1.357, "bond_order": 0.36}, {"atoms": "O10–H22", "length_ang": 1.175, "bond_order": 0.49}]}, {"point": "intermediate 3", "what": "an adduct", "molecules": "SiC₂H₈NOF₄⁻ + 2 H₂O", "free_energy_at_25_C_kJ_per_mol": {"ωB97M-V": -79.6, "PBE0-D3(BJ)": -63.9, "r²SCAN-D4": -80.8, "LC-ωPBE-D3(BJ)": -71.6, "CCSD(T)": -74.9, "ωB97M-V in C-PCM": -79.1}, "energy_without_thermal_terms_by_ωB97M-V_kJ_per_mol": -172.4, "centre": "Si4", "centre's_charge": 1.95, "centre's_neighbours": [{"atoms": "Si4–N2", "group": "NH(C)(C), which leaves", "length_ang": 2.027, "bond_order": 0.39, "charge": -0.47, "hydrogen_bonds_accepted": 0}, {"atoms": "Si4–F5", "group": "F", "length_ang": 1.716, "bond_order": 0.48, "charge": -0.63, "hydrogen_bonds_accepted": 1, "angle_from_the_leaving_atom": 86}, {"atoms": "Si4–F6", "group": "F", "length_ang": 1.697, "bond_order": 0.52, "charge": -0.65, "hydrogen_bonds_accepted": 0, "angle_from_the_leaving_atom": 89}, {"atoms": "Si4–F7", "group": "F", "length_ang": 1.699, "bond_order": 0.51, "charge": -0.65, "hydrogen_bonds_accepted": 0, "angle_from_the_leaving_atom": 91}, {"atoms": "Si4–F8", "group": "F", "length_ang": 1.698, "bond_order": 0.52, "charge": -0.65, "hydrogen_bonds_accepted": 0, "angle_from_the_leaving_atom": 177}, {"atoms": "Si4–O9", "group": "OH", "length_ang": 1.751, "bond_order": 0.57, "charge": -0.91, "hydrogen_bonds_accepted": 1, "angle_from_the_leaving_atom": 87}]}, {"point": "saddle 4", "what": "Between the two ends of its descents, Si4–N2 breaks.", "unstable_mode_per_cm": "52i", "that_mode_mostly_changes": ["N2–Si4"], "free_energy_at_25_C_kJ_per_mol": {"ωB97M-V": -43.0, "PBE0-D3(BJ)": -32.1, "r²SCAN-D4": -44.7, "LC-ωPBE-D3(BJ)": -31.2, "CCSD(T)": -38.9, "ωB97M-V in C-PCM": -44.3}, "energy_without_thermal_terms_by_ωB97M-V_kJ_per_mol": -120.2, "centre": "Si4", "centre's_charge": 2.04, "centre's_neighbours": [{"atoms": "Si4–N2", "group": "NH(C)(C), which leaves", "length_ang": 3.326, "bond_order": 0.03, "charge": -0.52, "hydrogen_bonds_accepted": 0}, {"atoms": "Si4–F5", "group": "F", "length_ang": 1.64, "bond_order": 0.59, "charge": -0.6, "hydrogen_bonds_accepted": 0, "angle_from_the_leaving_atom": 69}, {"atoms": "Si4–F6", "group": "F", "length_ang": 1.635, "bond_order": 0.59, "charge": -0.61, "hydrogen_bonds_accepted": 0, "angle_from_the_leaving_atom": 176}, {"atoms": "Si4–F7", "group": "F", "length_ang": 1.691, "bond_order": 0.53, "charge": -0.65, "hydrogen_bonds_accepted": 0, "angle_from_the_leaving_atom": 84}, {"atoms": "Si4–F8", "group": "F", "length_ang": 1.706, "bond_order": 0.49, "charge": -0.62, "hydrogen_bonds_accepted": 1, "angle_from_the_leaving_atom": 92}, {"atoms": "Si4–O11", "group": "OH", "length_ang": 1.671, "bond_order": 0.69, "charge": -0.89, "hydrogen_bonds_accepted": 1, "angle_from_the_leaving_atom": 68}]}, {"point": "the products' complex", "molecules": "SiH₂O₂F₄²⁻ + C₂H₈N⁺ + H₂O", "free_energy_at_25_C_kJ_per_mol": {"ωB97M-V": -83.3, "PBE0-D3(BJ)": -68.8, "r²SCAN-D4": -86.6, "LC-ωPBE-D3(BJ)": -76.7, "CCSD(T)": -73.4, "ωB97M-V in C-PCM": -81.2}, "energy_without_thermal_terms_by_ωB97M-V_kJ_per_mol": -168.3, "centre": "Si4", "centre's_charge": 1.94, "centre's_neighbours": [{"atoms": "Si4–N2", "group": "NH₂(C)(C), which leaves", "length_ang": 3.754, "bond_order": 0, "charge": -0.34, "hydrogen_bonds_accepted": 0}, {"atoms": "Si4–F5", "group": "F", "length_ang": 1.718, "bond_order": 0.49, "charge": -0.66, "hydrogen_bonds_accepted": 0}, {"atoms": "Si4–F6", "group": "F", "length_ang": 1.776, "bond_order": 0.43, "charge": -0.64, "hydrogen_bonds_accepted": 1}, {"atoms": "Si4–F7", "group": "F", "length_ang": 1.726, "bond_order": 0.48, "charge": -0.67, "hydrogen_bonds_accepted": 0}, {"atoms": "Si4–F8", "group": "F", "length_ang": 1.727, "bond_order": 0.49, "charge": -0.66, "hydrogen_bonds_accepted": 0}, {"atoms": "Si4–O10", "group": "OH", "length_ang": 1.751, "bond_order": 0.59, "charge": -0.98, "hydrogen_bonds_accepted": 0}, {"atoms": "Si4–O11", "group": "OH", "length_ang": 1.767, "bond_order": 0.54, "charge": -0.91, "hydrogen_bonds_accepted": 1}]}], "barrier": {"at_25_C_kJ_per_mol": {"ωB97M-V": 39.7, "PBE0-D3(BJ)": 42.1, "r²SCAN-D4": 36.1, "LC-ωPBE-D3(BJ)": 42.6, "CCSD(T)": 42.0, "ωB97M-V in C-PCM": 46.4}, "range_over_the_methods_kJ_per_mol": 10.3, "that_range_as_percent_of_ωB97M-V's_barrier": 26, "by_ωB97M-V_it_runs": "from the separate reactants to the reactants' complex", "its_parts_by_ωB97M-V_kJ_per_mol": {"energy_in_a_vacuum": -11.5, "the_continuum": -11.2, "zero_point_energy": 8.9, "thermal_enthalpy": 1.0, "minus_T_times_entropy": 52.5}, "the_same_rise_by_the_structures'_B3LYP-D4_kJ_per_mol": 38.8}, "rates": [{"celsius": 25, "barrier_by_ωB97M-V_kJ_per_mol": 39.7, "log10_of_the_rate_per_second_with_1_mol_per_L_of_etchant": {"ωB97M-V": 5.8, "PBE0-D3(BJ)": 5.4, "r²SCAN-D4": 6.5, "LC-ωPBE-D3(BJ)": 5.3, "CCSD(T)": 5.4, "ωB97M-V in C-PCM": 4.7}}, {"celsius": 80, "barrier_by_ωB97M-V_kJ_per_mol": 49.6, "log10_of_the_rate_per_second_with_1_mol_per_L_of_etchant": {"ωB97M-V": 5.5, "PBE0-D3(BJ)": 5.2, "r²SCAN-D4": 6.1, "LC-ωPBE-D3(BJ)": 5.1, "CCSD(T)": 5.2, "ωB97M-V in C-PCM": 4.5}}], "ways_into_side_wells": [{"from": "the reactants' complex", "to": "an adduct", "point": "saddle 5", "what": "Between the two ends of its descents, Si4–O11 forms.", "unstable_mode_per_cm": "59i", "that_mode_mostly_changes": ["Si4–O11"], "free_energy_at_25_C_kJ_per_mol": {"ωB97M-V": 49.3, "PBE0-D3(BJ)": 55.2, "r²SCAN-D4": 47.5, "LC-ωPBE-D3(BJ)": 56.3, "CCSD(T)": 56.2, "ωB97M-V in C-PCM": 51.6}, "energy_without_thermal_terms_by_ωB97M-V_kJ_per_mol": -17.8, "centre": "Si4", "centre's_charge": 2.02, "centre's_neighbours": [{"atoms": "Si4–N2", "group": "N(C)(C), which leaves", "length_ang": 1.673, "bond_order": 0.84, "charge": -0.72, "hydrogen_bonds_accepted": 0}, {"atoms": "Si4–F5", "group": "F", "length_ang": 1.601, "bond_order": 0.64, "charge": -0.56, "hydrogen_bonds_accepted": 0, "angle_from_the_leaving_atom": 117}, {"atoms": "Si4–F6", "group": "F", "length_ang": 1.626, "bond_order": 0.6, "charge": -0.6, "hydrogen_bonds_accepted": 0, "angle_from_the_leaving_atom": 105}, {"atoms": "Si4–F7", "group": "F", "length_ang": 1.606, "bond_order": 0.63, "charge": -0.58, "hydrogen_bonds_accepted": 0, "angle_from_the_leaving_atom": 121}, {"atoms": "Si4–O11", "group": "OH₂", "length_ang": 2.51, "bond_order": 0.15, "charge": -0.79, "hydrogen_bonds_accepted": 0, "angle_from_the_leaving_atom": 87}]}, {"from": "an adduct", "to": "an adduct", "point": "saddle 6", "what": "Between the two ends of its descents, H18 moves from O10 to O9 and H20 moves from O9 to F8.", "unstable_mode_per_cm": "594i", "that_mode_mostly_changes": ["O10–H18", "O9–H18", "F8–H20"], "free_energy_at_25_C_kJ_per_mol": {"ωB97M-V": 45.1, "PBE0-D3(BJ)": 41.2, "r²SCAN-D4": 31.3, "LC-ωPBE-D3(BJ)": 44.2, "CCSD(T)": 56.6, "ωB97M-V in C-PCM": 38.4}, "energy_without_thermal_terms_by_ωB97M-V_kJ_per_mol": -20.1, "centre": "Si4", "centre's_charge": 1.94, "centre's_neighbours": [{"atoms": "Si4–N2", "group": "N(C)(C), which leaves", "length_ang": 1.721, "bond_order": 0.78, "charge": -0.71, "hydrogen_bonds_accepted": 0}, {"atoms": "Si4–F5", "group": "F", "length_ang": 1.664, "bond_order": 0.56, "charge": -0.62, "hydrogen_bonds_accepted": 0, "angle_from_the_leaving_atom": 120}, {"atoms": "Si4–F6", "group": "F", "length_ang": 1.661, "bond_order": 0.56, "charge": -0.62, "hydrogen_bonds_accepted": 0, "angle_from_the_leaving_atom": 122}, {"atoms": "Si4–F7", "group": "F", "length_ang": 1.703, "bond_order": 0.51, "charge": -0.65, "hydrogen_bonds_accepted": 0, "angle_from_the_leaving_atom": 94}, {"atoms": "Si4–O10", "group": "OH", "length_ang": 1.77, "bond_order": 0.53, "charge": -0.82, "hydrogen_bonds_accepted": 1, "angle_from_the_leaving_atom": 97}], "other_changing_bonds": [{"atoms": "F8–H20", "length_ang": 1.272, "bond_order": 0.3}, {"atoms": "O9–H18", "length_ang": 1.156, "bond_order": 0.47}, {"atoms": "O9–H20", "length_ang": 1.106, "bond_order": 0.54}, {"atoms": "O10–H18", "length_ang": 1.262, "bond_order": 0.36}]}, {"from": "an adduct", "to": "an adduct", "point": "saddle 7", "what": "Between the two ends of its descents, H20 moves from O9 to N2 and H23 moves from O10 to O9.", "unstable_mode_per_cm": "1039i", "that_mode_mostly_changes": ["N2–H20", "O9–H20"], "free_energy_at_25_C_kJ_per_mol": {"ωB97M-V": 48.3, "PBE0-D3(BJ)": 43.3, "r²SCAN-D4": 31.8, "LC-ωPBE-D3(BJ)": 47.2, "CCSD(T)": 52.6, "ωB97M-V in C-PCM": 39.1}, "energy_without_thermal_terms_by_ωB97M-V_kJ_per_mol": -14.9, "centre": "Si4", "centre's_charge": 1.97, "centre's_neighbours": [{"atoms": "Si4–N2", "group": "N(C)(C), which leaves", "length_ang": 1.883, "bond_order": 0.53, "charge": -0.6, "hydrogen_bonds_accepted": 1}, {"atoms": "Si4–F5", "group": "F", "length_ang": 1.65, "bond_order": 0.58, "charge": -0.6, "hydrogen_bonds_accepted": 0, "angle_from_the_leaving_atom": 90}, {"atoms": "Si4–F6", "group": "F", "length_ang": 1.64, "bond_order": 0.58, "charge": -0.6, "hydrogen_bonds_accepted": 0, "angle_from_the_leaving_atom": 91}, {"atoms": "Si4–F7", "group": "F", "length_ang": 1.699, "bond_order": 0.53, "charge": -0.64, "hydrogen_bonds_accepted": 0, "angle_from_the_leaving_atom": 178}, {"atoms": "Si4–O10", "group": "OH", "length_ang": 1.67, "bond_order": 0.7, "charge": -0.89, "hydrogen_bonds_accepted": 1, "angle_from_the_leaving_atom": 92}], "other_changing_bonds": [{"atoms": "N2–H20", "length_ang": 1.309, "bond_order": 0.4}, {"atoms": "O9–H20", "length_ang": 1.206, "bond_order": 0.45}, {"atoms": "O9–H23", "length_ang": 1.75, "bond_order": 0.12}]}, {"from": "intermediate 3", "to": "an adduct", "point": "saddle 8", "what": "Between the two ends of its descents, Si4–F8 breaks.", "unstable_mode_per_cm": "109i", "that_mode_mostly_changes": ["Si4–F8"], "free_energy_at_25_C_kJ_per_mol": {"ωB97M-V": -17.3, "PBE0-D3(BJ)": -4.0, "r²SCAN-D4": -20.9, "LC-ωPBE-D3(BJ)": -10.4, "CCSD(T)": -10.4, "ωB97M-V in C-PCM": -14.0}, "energy_without_thermal_terms_by_ωB97M-V_kJ_per_mol": -95.7, "centre": "Si4", "centre's_charge": 1.97, "centre's_neighbours": [{"atoms": "Si4–N2", "group": "NH(C)(C), which leaves", "length_ang": 1.945, "bond_order": 0.45, "charge": -0.49, "hydrogen_bonds_accepted": 0}, {"atoms": "Si4–F5", "group": "F", "length_ang": 1.648, "bond_order": 0.57, "charge": -0.61, "hydrogen_bonds_accepted": 0, "angle_from_the_leaving_atom": 87}, {"atoms": "Si4–F6", "group": "F", "length_ang": 1.685, "bond_order": 0.55, "charge": -0.61, "hydrogen_bonds_accepted": 0, "angle_from_the_leaving_atom": 167}, {"atoms": "Si4–F7", "group": "F", "length_ang": 1.648, "bond_order": 0.57, "charge": -0.6, "hydrogen_bonds_accepted": 0, "angle_from_the_leaving_atom": 88}, {"atoms": "Si4–F8", "group": "F", "length_ang": 2.66, "bond_order": 0.1, "charge": -0.71, "hydrogen_bonds_accepted": 2, "angle_from_the_leaving_atom": 71}, {"atoms": "Si4–O10", "group": "OH", "length_ang": 1.656, "bond_order": 0.71, "charge": -0.93, "hydrogen_bonds_accepted": 0, "angle_from_the_leaving_atom": 94}]}, {"from": "an adduct", "to": "an adduct", "point": "saddle 9", "what": "Between the two ends of its descents, Si4–O10 forms and H20 moves from O10 to F8.", "unstable_mode_per_cm": "103i", "that_mode_mostly_changes": ["Si4–O10"], "free_energy_at_25_C_kJ_per_mol": {"ωB97M-V": -12.1, "PBE0-D3(BJ)": -0.4, "r²SCAN-D4": -16.7, "LC-ωPBE-D3(BJ)": -5.0, "CCSD(T)": -5.6, "ωB97M-V in C-PCM": -14.2}, "energy_without_thermal_terms_by_ωB97M-V_kJ_per_mol": -102.0, "centre": "Si4", "centre's_charge": 1.97, "centre's_neighbours": [{"atoms": "Si4–N2", "group": "NH(C)(C), which leaves", "length_ang": 1.955, "bond_order": 0.46, "charge": -0.49, "hydrogen_bonds_accepted": 0}, {"atoms": "Si4–F5", "group": "F", "length_ang": 1.644, "bond_order": 0.58, "charge": -0.6, "hydrogen_bonds_accepted": 0, "angle_from_the_leaving_atom": 88}, {"atoms": "Si4–F6", "group": "F", "length_ang": 1.636, "bond_order": 0.58, "charge": -0.61, "hydrogen_bonds_accepted": 0, "angle_from_the_leaving_atom": 93}, {"atoms": "Si4–F7", "group": "F", "length_ang": 1.683, "bond_order": 0.55, "charge": -0.63, "hydrogen_bonds_accepted": 0, "angle_from_the_leaving_atom": 171}, {"atoms": "Si4–O10", "group": "OH₂", "length_ang": 2.75, "bond_order": 0.1, "charge": -0.82, "hydrogen_bonds_accepted": 0, "angle_from_the_leaving_atom": 84}, {"atoms": "Si4–O11", "group": "OH", "length_ang": 1.676, "bond_order": 0.69, "charge": -0.89, "hydrogen_bonds_accepted": 1, "angle_from_the_leaving_atom": 87}]}], "net_reaction": {"about": "That bond's reaction with the neutral reagent, between separate molecules in the continuum with no explicit water, each at 1 mol/L but for water, which is pure. Against eight measured equilibria, ωB97M-V's net reactions are 28 kJ/mol (109%) too favourable for the four in which HF replaces a borate's OH, and 6 (47%) off on average for the rest. Against the NBS tables (Wagman et al., J. Phys. Chem. Ref. Data 11, Suppl. 2, 1982), ωB97M-V in SMD hydrates a lone HF 14 kJ/mol (43%) too weakly, and a water 4 kJ/mol (16%) too strongly, which by itself makes the side with HF too high.", "smiles": "CN(C)[Si](F)(F)F + F >> CNC + F[Si](F)(F)F", "free_energy_at_25_C_kJ_per_mol": {"ωB97M-V": -59.7, "PBE0-D3(BJ)": -57.3, "r²SCAN-D4": -66.9, "LC-ωPBE-D3(BJ)": -52.9, "CCSD(T)": -63.5, "ωB97M-V in C-PCM": -52.4}, "energy_without_thermal_terms_by_ωB97M-V_kJ_per_mol": -56.6}, "other_saddles_or_held_points": {"about": "These are the structures' own B3LYP-D4 energies, with no thermal terms, above the reactants' complex. None is on the paths above.", "list": [{"between": ["an adduct", "an adduct"], "is_a_saddle": true, "energy_kJ_per_mol": -62.2, "changing_bonds_ang": ["Si–O 2.61"]}, {"between": ["an adduct", "an adduct"], "is_a_saddle": true, "energy_kJ_per_mol": -56.2, "changing_bonds_ang": ["F–H 2.35"]}, {"between": ["intermediate 1", "an adduct"], "is_a_saddle": true, "energy_kJ_per_mol": -16.9, "changing_bonds_ang": ["N–H 1.30", "O–H 1.21"]}, {"between": ["intermediate 3", "an adduct"], "is_a_saddle": true, "energy_kJ_per_mol": -16.2, "changing_bonds_ang": ["Si–O 2.97"]}, {"between": ["intermediate 2", "an adduct"], "is_a_saddle": true, "energy_kJ_per_mol": -15.8, "changing_bonds_ang": ["N–H 1.27", "O–H 1.25"]}, {"between": ["intermediate 3", "an adduct"], "is_a_saddle": true, "energy_kJ_per_mol": -7.6, "changing_bonds_ang": ["O–H 2.70", "O–H 1.03", "O–H 1.56"]}, {"between": ["an adduct", "an adduct"], "is_a_saddle": true, "energy_kJ_per_mol": 2.0, "changing_bonds_ang": ["N–H 1.35", "F–H 1.34", "O–H 1.58", "O–H 1.18", "O–H 1.07", "O–H 1.02"]}, {"between": ["an adduct", "an adduct"], "is_a_saddle": true, "energy_kJ_per_mol": 2.8, "changing_bonds_ang": ["Si–O 2.31", "F–H 1.08", "O–H 1.28"]}, {"between": ["an adduct", "an adduct"], "is_a_saddle": true, "energy_kJ_per_mol": 7.3, "changing_bonds_ang": ["Si–O 2.59"]}]}, "starts_in_the_search": 9041, "doubts": ["Some of these results are doubtful; see the notes after them."], "series": ["SiF₃ bound to N, in which what changes is the group that leaves", "SiF₃–N(CH₃)₂ with each etchant"], "structures_ang": {"the separate cluster": ["C -0.325 1.297 -0.690", "N -0.006 0.086 0.069", "C 1.265 0.148 0.796", "Si -0.873 -1.321 -0.084", "F -0.450 -2.320 -1.263", "F -0.768 -2.225 1.226", "F -2.416 -1.037 -0.366", "H -1.297 1.203 -1.193", "H 0.445 1.496 -1.456", "H -0.371 2.165 -0.011", "H 1.251 0.993 1.505", "H 1.438 -0.775 1.367", "H 2.110 0.291 0.101"], "the reactants' complex": ["C -2.106 -0.375 -0.072", "N -1.021 -0.564 0.902", "C -1.436 -0.353 2.299", "Si 0.303 -1.525 0.561", "F 0.731 -1.391 -0.965", "F 1.549 -1.125 1.465", "F 0.139 -3.096 0.799", "F 1.818 1.991 -1.466", "O 3.647 0.215 -1.002", "O 0.292 2.206 0.631", "O 0.179 0.840 -3.115", "H -1.737 -0.512 -1.097", "H -2.931 -1.087 0.107", "H -2.502 0.649 0.017", "H -2.232 -1.060 2.588", "H -1.819 0.673 2.417", "H -0.584 -0.482 2.982", "H 3.244 -0.634 -1.231", "H 2.933 0.891 -1.183", "H -0.131 1.332 0.704", "H 0.881 2.128 -0.170", "H 0.811 1.284 -2.482", "H -0.030 -0.004 -2.688"], "saddle 1": ["C -0.522 -1.349 -1.160", "N 0.699 -0.552 -1.144", "C 1.931 -1.336 -1.237", "Si 0.765 1.097 -0.917", "F -0.597 1.861 -1.226", "F 1.435 1.686 0.411", "F 1.789 1.716 -2.003", "F -0.909 0.578 1.171", "O -3.416 0.400 0.548", "O -0.739 2.890 2.345", "O 0.623 -1.138 2.366", "H -1.409 -0.706 -1.174", "H -0.539 -1.984 -2.063", "H -0.585 -2.006 -0.275", "H 1.947 -1.919 -2.174", "H 2.015 -2.042 -0.391", "H 2.819 -0.687 -1.225", "H -3.476 -0.210 -0.201", "H -2.442 0.442 0.763", "H 0.140 3.230 2.125", "H -0.784 2.004 1.889", "H 0.038 -0.489 1.884", "H 1.216 -1.486 1.685"], "intermediate 1": ["C 0.659 1.319 0.558", "N 0.216 0.031 1.108", "C 1.127 -0.396 2.180", "Si -1.457 -0.462 1.095", "F -1.135 -1.943 1.845", "F -2.061 -1.300 -0.192", "F -2.496 -0.102 2.323", "F -1.988 0.966 0.311", "O 0.484 -0.018 -3.173", "O -1.874 1.300 -2.463", "O 1.273 -1.512 -1.016", "H 0.519 2.150 1.274", "H 0.129 1.565 -0.367", "H 1.736 1.258 0.325", "H 0.858 -1.386 2.559", "H 1.118 0.319 3.025", "H 2.161 -0.439 1.796", "H 1.200 0.620 -3.313", "H 0.783 -0.568 -2.405", "H -1.037 0.843 -2.708", "H -1.934 1.191 -1.495", "H 0.868 -2.392 -1.021", "H 0.851 -1.040 -0.248"], "saddle 2": ["C 2.161 -0.879 -0.438", "N 0.704 -0.857 -0.298", "C 0.106 -2.154 -0.618", "Si 0.006 0.049 1.022", "F 1.320 0.247 2.052", "F -1.588 0.178 0.439", "F -0.596 -1.063 2.112", "F 0.200 1.651 0.593", "O -2.356 1.715 -1.687", "O 0.089 0.556 -2.661", "O -1.200 1.688 3.090", "H 2.648 -1.577 0.270", "H 2.431 -1.197 -1.460", "H 2.582 0.123 -0.275", "H 0.442 -2.955 0.069", "H 0.384 -2.455 -1.643", "H -0.990 -2.098 -0.568", "H -2.126 1.242 -0.860", "H -2.275 2.655 -1.465", "H -0.678 1.528 3.891", "H -0.746 1.028 -2.469", "H 0.290 0.089 -1.804", "H -0.808 2.488 2.709"], "intermediate 2": ["C 2.042 -0.626 -0.181", "N 0.605 -0.650 0.099", "C 0.103 -2.019 -0.016", "Si 0.056 0.374 1.525", "F 1.528 0.376 2.354", "F -0.656 1.388 2.719", "F -0.525 -0.958 2.409", "F 0.442 1.784 0.654", "O -2.114 1.935 -1.382", "O -0.184 0.346 -2.236", "O -1.728 0.404 0.710", "H 2.427 0.402 -0.151", "H 2.630 -1.233 0.535", "H 2.238 -1.032 -1.191", "H -0.985 -2.049 0.120", "H 0.558 -2.710 0.721", "H 0.330 -2.418 -1.022", "H -1.801 2.845 -1.269", "H -1.368 1.448 -1.838", "H -2.418 0.565 1.374", "H 0.610 0.758 -2.606", "H 0.098 0.005 -1.292", "H -1.888 1.066 -0.036"], "saddle 3": ["C 2.045 -0.623 -0.200", "N 0.593 -0.624 0.043", "C 0.085 -2.000 -0.056", "Si 0.043 0.399 1.514", "F 1.529 0.379 2.307", "F -0.643 1.397 2.725", "F -0.511 -0.951 2.375", "F 0.431 1.800 0.640", "O -2.100 1.891 -1.382", "O -0.192 0.343 -2.158", "O -1.716 0.423 0.709", "H 2.436 0.402 -0.175", "H 2.592 -1.224 0.546", "H 2.253 -1.048 -1.197", "H -1.005 -2.016 0.063", "H 0.528 -2.664 0.705", "H 0.329 -2.412 -1.050", "H -1.786 2.803 -1.287", "H -1.328 1.374 -1.801", "H -2.420 0.540 1.367", "H 0.582 0.784 -2.537", "H 0.149 -0.054 -1.106", "H -1.896 1.082 -0.045"], "intermediate 3": ["C -0.395 1.428 -1.359", "N -0.665 0.528 -0.214", "C -2.118 0.470 0.067", "Si 0.560 0.751 1.386", "F 0.043 -0.823 1.832", "F -0.746 1.418 2.239", "F 1.001 2.308 0.865", "F 1.544 0.868 2.764", "O 1.825 0.026 0.416", "O 1.636 -1.919 -1.418", "O -0.438 -2.983 0.142", "H 0.674 1.410 -1.600", "H -0.689 2.451 -1.095", "H -0.973 1.100 -2.236", "H -2.658 0.147 -0.836", "H -2.308 -0.240 0.879", "H -2.473 1.464 0.365", "H -0.404 -0.410 -0.528", "H 2.453 0.688 0.098", "H 2.447 -2.448 -1.379", "H 1.760 -1.199 -0.740", "H -0.351 -2.305 0.840", "H 0.274 -2.730 -0.488"], "saddle 4": ["C 1.761 1.056 1.150", "N 1.063 0.553 -0.021", "C 1.728 0.851 -1.278", "Si -0.696 -2.270 -0.065", "F 0.246 -2.196 1.275", "F -1.466 -3.712 -0.092", "F 0.625 -2.868 -0.935", "F -1.951 -1.562 0.849", "O -2.237 1.299 -1.075", "O -2.025 1.027 1.771", "O -1.118 -1.255 -1.324", "H 1.176 0.841 2.058", "H 1.959 2.150 1.119", "H 2.737 0.550 1.254", "H 2.706 0.341 -1.316", "H 1.123 0.480 -2.120", "H 1.915 1.935 -1.441", "H -2.204 1.394 -0.102", "H -1.869 0.400 -1.218", "H -1.136 1.272 2.070", "H -1.956 0.076 1.549", "H 0.113 0.920 -0.041", "H -0.496 -1.281 -2.066"], "the products' complex": ["C 1.692 1.687 0.521", "N 1.120 0.752 -0.471", "C 2.050 0.352 -1.549", "Si -1.541 -1.317 1.183", "F -1.273 0.356 1.469", "F -1.950 -0.879 -0.489", "F -1.224 -1.620 2.852", "F -3.213 -1.112 1.563", "O -1.436 1.464 -1.601", "O -1.781 -3.014 0.824", "O 0.169 -1.459 0.762", "H 2.016 2.606 0.014", "H 2.554 1.211 1.009", "H 0.924 1.920 1.268", "H 2.921 -0.149 -1.105", "H 2.377 1.242 -2.103", "H 1.530 -0.338 -2.225", "H -1.725 0.630 -1.156", "H -1.893 2.174 -1.126", "H 0.354 -2.289 0.303", "H -2.708 -3.264 0.927", "H 0.768 -0.123 0.024", "H 0.268 1.172 -0.894"], "saddle 5": ["C -0.184 0.998 0.606", "N -1.259 0.027 0.773", "C -2.513 0.614 1.251", "Si -1.213 -1.586 0.328", "F 0.207 -2.321 0.400", "F -2.001 -2.372 1.513", "F -2.112 -2.127 -0.888", "F 2.486 -0.290 -1.537", "O 3.001 -1.175 0.854", "O 2.373 2.299 -1.693", "O -0.009 -0.861 -1.752", "H 0.769 0.502 0.397", "H -0.396 1.705 -0.217", "H -0.070 1.581 1.536", "H -3.294 -0.150 1.364", "H -2.884 1.378 0.543", "H -2.363 1.098 2.232", "H 2.180 -1.629 1.094", "H -0.426 -0.076 -2.135", "H 1.511 2.532 -1.317", "H 2.416 1.305 -1.621", "H 0.963 -0.625 -1.668", "H 2.818 -0.827 -0.063"], "saddle 6": ["C 0.174 0.640 2.870", "N 0.056 0.540 1.418", "C 1.222 -0.138 0.865", "Si -1.283 1.137 0.515", "F -2.751 0.360 0.611", "F -1.159 2.486 -0.447", "F -1.831 2.163 1.759", "F 1.123 -1.698 -3.073", "O 0.578 0.595 -2.779", "O -0.962 0.216 -0.962", "O -0.507 -2.477 -1.153", "H 1.027 1.284 3.164", "H -0.735 1.049 3.322", "H 0.356 -0.358 3.310", "H 1.246 -0.094 -0.228", "H 1.260 -1.204 1.166", "H 2.149 0.336 1.238", "H -0.174 0.500 -1.907", "H 0.103 0.925 -3.559", "H 0.857 -0.458 -2.971", "H -0.927 -0.768 -0.889", "H 0.028 -2.764 -0.397", "H 0.151 -2.271 -1.870"], "saddle 7": ["C 1.923 0.897 0.299", "N 0.686 1.150 -0.467", "C 0.918 2.228 -1.441", "Si -0.151 -0.422 -1.080", "F 1.287 -0.972 -1.672", "F -1.097 0.442 -2.104", "F -0.856 -1.858 -1.653", "F -1.033 -4.559 2.144", "O -0.894 1.751 1.380", "O -0.738 -0.761 0.446", "O -2.331 -2.748 1.148", "H 2.766 0.640 -0.362", "H 2.196 1.799 0.873", "H 1.773 0.071 1.009", "H -0.028 2.540 -1.900", "H 1.360 3.099 -0.929", "H 1.613 1.917 -2.240", "H -0.356 2.040 2.132", "H -2.801 -3.052 0.355", "H -0.130 1.578 0.464", "H -1.560 -3.817 1.718", "H -1.737 -2.001 0.842", "H -0.811 0.037 1.036"], "saddle 8": ["C 0.864 -1.164 1.961", "N 0.046 -0.315 1.053", "C -1.266 -0.022 1.689", "Si -0.024 -0.907 -0.798", "F 1.605 -1.135 -0.705", "F 0.095 -1.075 -2.470", "F -1.239 0.180 -1.039", "F 1.086 1.509 -0.712", "O -0.877 3.157 -0.439", "O -0.742 -2.351 -0.420", "O 1.606 1.361 -3.244", "H 1.873 -1.282 1.555", "H 0.918 -0.688 2.950", "H 0.388 -2.148 2.060", "H -1.802 0.734 1.110", "H -1.860 -0.944 1.733", "H -1.098 0.348 2.711", "H -0.116 2.516 -0.553", "H 1.176 0.514 -3.442", "H 0.541 0.582 0.928", "H -0.950 -2.928 -1.168", "H 1.438 1.469 -2.265", "H -1.661 2.592 -0.495"], "saddle 9": ["C 0.522 0.289 -1.845", "N -0.360 0.317 -0.644", "C -1.729 0.728 -1.054", "Si 0.423 1.283 0.865", "F -1.100 1.667 1.352", "F 0.831 2.572 -0.056", "F 1.008 1.914 2.312", "F -0.847 -2.273 0.213", "O 1.743 -2.546 -0.015", "O -0.538 -0.838 2.328", "O 1.682 0.178 0.798", "H 1.533 -0.017 -1.562", "H 0.114 -0.424 -2.575", "H 0.553 1.289 -2.296", "H -2.433 0.549 -0.235", "H -1.737 1.794 -1.319", "H -2.032 0.137 -1.930", "H -0.461 -0.673 -0.329", "H 0.751 -2.576 0.037", "H -0.714 -1.469 1.572", "H -1.414 -0.546 2.617", "H 2.292 0.256 1.545", "H 1.912 -1.612 0.221"]}, "notes_on_the_results": {"doubts": ["The highest point of the climb is the reactants' complex, and no saddle, so the barrier is only a rough one."]}, "run_times": ["search by a learned potential (OrbMol-v2) plus a model of solvation, 4 runs (10 to 23 atoms): 23 to 1,144 s each on 16 vCPUs (AMD EPYC, Intel Xeon).", "convergence of saddles, with the descents to their ends, by B3LYP-D4 in C-PCM water, in PySCF, 18 runs (23 atoms): 214 to 827 s each on 8 vCPUs (AMD EPYC, Intel Xeon).", "relaxation of the lowest candidates by B3LYP-D4 in C-PCM water, in PySCF, 5 runs (23 atoms): 284 to 674 s each on 8 vCPUs (AMD EPYC, Intel Xeon).", "vibrations by B3LYP-D4 in C-PCM water, in PySCF, 14 runs (23 atoms): 343 to 1,056 s each on 16 vCPUs (AMD EPYC, Intel Xeon).", "def2-TZVPD single points in PySCF, in four functionals in SMD water, and in ωB97M-V also in C-PCM and a vacuum, 23 runs (2 to 23 atoms): 11 to 801 s each on 4 vCPUs (AMD EPYC, Intel Xeon).", "relaxation of the lowest candidates by B3LYP-D4 in C-PCM water, in PySCF, 5 runs (2 to 13 atoms): 12 to 149 s each on 4 vCPUs (AMD EPYC, Intel Xeon).", "vibrations by B3LYP-D4 in C-PCM water, in PySCF, 5 runs (2 to 13 atoms): 7 to 306 s each on 4 vCPUs (AMD EPYC, Intel Xeon).", "search by a learned potential (OrbMol-v2) plus a model of solvation, 3 runs (2 to 10 atoms): 11 to 22 s each on 4 vCPUs (AMD EPYC, Intel Xeon)."]}